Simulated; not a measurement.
{"material": "amorphous Zn₀.₉Zr₀.₁O₁.₁ on GaN", "family": "amorphous insulators on GaN and silicon carbide", "design": {"channel": "GaN", "host": "Zn", "guest": "Zr", "share": 0.1, "nitrogen": 0}, "what": "one periodic stack of amorphous Zn₀.₉Zr₀.₁O₁.₁ and GaN(0001), with two interfaces", "formula": "Ga120Zn60Zr7H18N120O83", "method": "Quenched from the melt with the learned potential PET-MAD, and partly relaxed in r²SCAN with the channel's inner planes held. The barriers use this stack's line-up, HSE06 edges for the channel, and dielectric-dependent PBE0 edges for the vibrating glass. The channel is two mirrored halves, whose backs are capped with hydrogen and face each other across a gap.", "check_against_measurements": {"summary": "Barriers for holes were compared with 18 photoemission values from three groups, mostly of simple oxides on GaN. A change of insulator within one group's values was 0.63 eV off, against 1.03 eV for predicting no change, but among the metal oxides alone it was hardly better than predicting no change. Barriers for electrons failed the same check (1.6 eV off, no better than no change), and oxynitrides, the interface's own dipole and the other properties are unchecked.", "properties": {"barrier for holes": {"bar": "missed, with an error in a change of 0.63 eV, where 0.5 was allowed and predicting no change gives 1.03", "least_change_taken_as_resolved": "0.65 eV"}}, "failed": {"barrier for electrons": "an error in a change of 1.63 eV, against a bar of 0.50 and 1.60 for predicting no change"}}, "known_limit": "Against 12 measured cases on GaN and SiC, ten of this method's conduction edges were within about 0.8 eV, as often high as low. MgO's was about 3 eV too low, and that of an oxide of Al and Ti 1.5 eV too high. So a change in the barrier for electrons between insulators was no better than predicting none.", "caveats": ["By our own rule, a cell is partly crystallised if its cations' strongest Bragg peak is over half a perfect crystal's. Glassy ones have 0.15 to 0.4 of it, and some lie between.", "The hybrid's gaps of these glasses can miss those of real films by about 2 eV either way. Silica's is 9.9 eV against a measured 8.9 (Afanas'ev and Stesmans, 2000), and MgO's barriers on GaN are 2.3 eV for holes and 0.1 for electrons, against a measured 1.2 and 2.8 (Supardan and colleagues, 2019)."], "against_photoemission": "This very pair wasn't compared. In the check's ZnO on GaN, the barrier for holes is 0.71 eV below one group's measured value. This design may miss by another amount.", "quench_ps": 14.7, "partly_crystallised": false, "strongest_bragg_peak_of_the_cations": 0.257, "barriers_ev": {"electrons": -0.73, "holes": 0.886}, "r2scan_gap_at_one_k_point_ev": 1.824, "largest_force_left_ev_angstrom": 0.077, "structure_from_learned_potential": {"lattice_angstrom": [[9.567, 5.524, 0.0], [-9.567, 5.524, 0.0], [0.0, 0.0, 49.104]], "sites_fractional": [["Ga", 0.001, 0.5024, 0.5706], ["Ga", 0.1696, 0.8368, 0.5714], ["Ga", 0.9996, 0.9993, 0.5716], ["Ga", 0.1638, 0.3309, 0.5719], ["Ga", 0.3323, 0.6648, 0.5703], ["Ga", 0.3345, 0.1707, 0.5712], ["Ga", 0.5017, 0.5003, 0.5696], ["Ga", 0.6647, 0.8309, 0.5706], ["Ga", 0.5023, 0.0012, 0.5705], ["Ga", 0.6667, 0.3305, 0.5713], ["Ga", 0.8358, 0.6658, 0.5706], ["Ga", 0.8333, 0.1652, 0.5726], ["N", 0.1676, 0.6695, 0.5579], ["N", 0.3349, 0.0035, 0.5584], ["N", 0.166, 0.1666, 0.5584], ["N", 0.3313, 0.4968, 0.5581], ["N", 0.4989, 0.832, 0.5578], ["N", 0.5016, 0.3331, 0.5578], ["N", 0.6692, 0.6671, 0.5577], ["N", 0.8325, 0.9989, 0.5586], ["N", 0.6696, 0.1665, 0.5581], ["N", 0.8325, 0.4979, 0.558], ["N", 0.0021, 0.8341, 0.5583], ["N", 0.9991, 0.333, 0.5588], ["Ga", 0.1667, 0.6673, 0.5184], ["Ga", 0.3334, 0.0005, 0.5186], ["Ga", 0.1666, 0.1667, 0.5187], ["Ga", 0.3326, 0.4992, 0.5184], ["Ga", 0.5, 0.8332, 0.5183], ["Ga", 0.5003, 0.3329, 0.5183], ["Ga", 0.6673, 0.667, 0.5182], ["Ga", 0.8334, 0.0002, 0.5188], ["Ga", 0.6676, 0.1669, 0.5186], ["Ga", 0.833, 0.4995, 0.5184], ["Ga", 0.0005, 0.8337, 0.5186], ["Ga", 0.9997, 0.3329, 0.5189], ["N", 0.0, 0.5, 0.5055], ["N", 0.1667, 0.8333, 0.5055], ["N", 0.0, 0.0, 0.5055], ["N", 0.1667, 0.3333, 0.5055], ["N", 0.3333, 0.6667, 0.5055], ["N", 0.3333, 0.1667, 0.5055], ["N", 0.5, 0.5, 0.5055], ["N", 0.6667, 0.8333, 0.5055], ["N", 0.5, 0.0, 0.5055], ["N", 0.6667, 0.3333, 0.5055], ["N", 0.8333, 0.6667, 0.5055], ["N", 0.8333, 0.1667, 0.5055], ["Ga", 0.0, 0.5, 0.4656], ["Ga", 0.1667, 0.8333, 0.4656], ["Ga", 0.0, 0.0, 0.4656], ["Ga", 0.1667, 0.3333, 0.4656], ["Ga", 0.3333, 0.6667, 0.4656], ["Ga", 0.3333, 0.1667, 0.4656], ["Ga", 0.5, 0.5, 0.4656], ["Ga", 0.6667, 0.8333, 0.4656], ["Ga", 0.5, 0.0, 0.4656], ["Ga", 0.6667, 0.3333, 0.4656], ["Ga", 0.8333, 0.6667, 0.4656], ["Ga", 0.8333, 0.1667, 0.4656], ["N", 0.1667, 0.6667, 0.4526], ["N", 0.3333, 1.0, 0.4526], ["N", 0.1667, 0.1667, 0.4526], ["N", 0.3333, 0.5, 0.4526], ["N", 0.5, 0.8333, 0.4526], ["N", 0.5, 0.3333, 0.4526], ["N", 0.6667, 0.6667, 0.4526], ["N", 0.8333, 1.0, 0.4526], ["N", 0.6667, 0.1667, 0.4526], ["N", 0.8333, 0.5, 0.4526], ["N", 0.0, 0.8333, 0.4526], ["N", 1.0, 0.3333, 0.4526], ["Ga", 0.1667, 0.6667, 0.4127], ["Ga", 0.3333, 1.0, 0.4127], ["Ga", 0.1667, 0.1667, 0.4127], ["Ga", 0.3333, 0.5, 0.4127], ["Ga", 0.5, 0.8333, 0.4127], ["Ga", 0.5, 0.3333, 0.4127], ["Ga", 0.6667, 0.6667, 0.4127], ["Ga", 0.8333, 1.0, 0.4127], ["Ga", 0.6667, 0.1667, 0.4127], ["Ga", 0.8333, 0.5, 0.4127], ["Ga", 0.0, 0.8333, 0.4127], ["Ga", 1.0, 0.3333, 0.4127], ["N", 0.0, 0.5, 0.3997], ["N", 0.1667, 0.8333, 0.3997], ["N", 0.0, 0.0, 0.3997], ["N", 0.1667, 0.3333, 0.3997], ["N", 0.3333, 0.6667, 0.3997], ["N", 0.3333, 0.1667, 0.3997], ["N", 0.5, 0.5, 0.3997], ["N", 0.6667, 0.8333, 0.3997], ["N", 0.5, 0.0, 0.3997], ["N", 0.6667, 0.3333, 0.3997], ["N", 0.8333, 0.6667, 0.3997], ["N", 0.8333, 0.1667, 0.3997], ["Ga", 0.0, 0.5, 0.3598], ["Ga", 0.1667, 0.8333, 0.3598], ["Ga", 0.0, 0.0, 0.3598], ["Ga", 0.1667, 0.3333, 0.3598], ["Ga", 0.3333, 0.6667, 0.3598], ["Ga", 0.3333, 0.1667, 0.3598], ["Ga", 0.5, 0.5, 0.3598], ["Ga", 0.6667, 0.8333, 0.3598], ["Ga", 0.5, 0.0, 0.3598], ["Ga", 0.6667, 0.3333, 0.3598], ["Ga", 0.8333, 0.6667, 0.3598], ["Ga", 0.8333, 0.1667, 0.3598], ["N", 0.1667, 0.6667, 0.3468], ["N", 0.3333, 1.0, 0.3468], ["N", 0.1667, 0.1667, 0.3468], ["N", 0.3333, 0.5, 0.3468], ["N", 0.5, 0.8333, 0.3468], ["N", 0.5, 0.3333, 0.3468], ["N", 0.6667, 0.6667, 0.3468], ["N", 0.8333, 1.0, 0.3468], ["N", 0.6667, 0.1667, 0.3468], ["N", 0.8333, 0.5, 0.3468], ["N", 0.0, 0.8333, 0.3468], ["N", 1.0, 0.3333, 0.3468], ["H", 0.3333, 1.0, 0.326], ["H", 0.1667, 0.1667, 0.326], ["H", 0.3333, 0.5, 0.326], ["H", 0.5, 0.8333, 0.326], ["H", 0.6667, 0.6667, 0.326], ["H", 0.6667, 0.1667, 0.326], ["H", 0.8333, 0.5, 0.326], ["H", 0.0, 0.8333, 0.326], ["H", 1.0, 0.3333, 0.326], ["Ga", 0.0005, 0.5002, 0.9986], ["Ga", 0.1691, 0.8319, 0.0], ["Ga", 0.9993, 0.999, 0.0012], ["Ga", 0.1716, 0.337, 0.0025], ["Ga", 0.335, 0.6695, 0.0003], ["Ga", 0.3312, 0.1623, 0.9999], ["Ga", 0.4994, 0.5004, 0.0002], ["Ga", 0.6656, 0.8345, 0.9989], ["Ga", 0.501, 0.0014, 0.9998], ["Ga", 0.665, 0.3339, 0.9989], ["Ga", 0.8336, 0.6675, 0.9994], ["Ga", 0.8342, 0.1657, 0.0008], ["N", 0.165, 0.6636, 0.0132], ["N", 0.3338, 0.9992, 0.0135], ["N", 0.1662, 0.1658, 0.0137], ["N", 0.3374, 0.5041, 0.014], ["N", 0.5022, 0.8359, 0.0133], ["N", 0.499, 0.3327, 0.0125], ["N", 0.6671, 0.667, 0.0124], ["N", 0.8327, 0.9991, 0.0134], ["N", 0.6684, 0.17, 0.0126], ["N", 0.8324, 0.4999, 0.012], ["N", 0.0002, 0.8319, 0.0129], ["N", 0.0006, 0.334, 0.0131], ["Ga", 0.1663, 0.6659, 0.0527], ["Ga", 0.3335, 0.9998, 0.0528], ["Ga", 0.1668, 0.1663, 0.0531], ["Ga", 0.3345, 0.5013, 0.0533], ["Ga", 0.5006, 0.8339, 0.0527], ["Ga", 0.5001, 0.3332, 0.0525], ["Ga", 0.667, 0.6671, 0.0524], ["Ga", 0.8329, 0.9996, 0.0529], ["Ga", 0.6666, 0.1672, 0.0525], ["Ga", 0.8333, 0.4999, 0.0522], ["Ga", 0.0002, 0.8328, 0.0527], ["Ga", 0.9998, 0.3338, 0.0528], ["N", 0.0, 0.5, 0.0659], ["N", 0.1667, 0.8333, 0.0659], ["N", 0.0, 0.0, 0.0659], ["N", 0.1667, 0.3333, 0.0659], ["N", 0.3333, 0.6667, 0.0659], ["N", 0.3333, 0.1667, 0.0659], ["N", 0.5, 0.5, 0.0659], ["N", 0.6667, 0.8333, 0.0659], ["N", 0.5, 0.0, 0.0659], ["N", 0.6667, 0.3333, 0.0659], ["N", 0.8333, 0.6667, 0.0659], ["N", 0.8333, 0.1667, 0.0659], ["Ga", 0.0, 0.5, 0.1058], ["Ga", 0.1667, 0.8333, 0.1058], ["Ga", 0.0, 0.0, 0.1058], ["Ga", 0.1667, 0.3333, 0.1058], ["Ga", 0.3333, 0.6667, 0.1058], ["Ga", 0.3333, 0.1667, 0.1058], ["Ga", 0.5, 0.5, 0.1058], ["Ga", 0.6667, 0.8333, 0.1058], ["Ga", 0.5, 0.0, 0.1058], ["Ga", 0.6667, 0.3333, 0.1058], ["Ga", 0.8333, 0.6667, 0.1058], ["Ga", 0.8333, 0.1667, 0.1058], ["N", 0.1667, 0.6667, 0.1188], ["N", 0.3333, 1.0, 0.1188], ["N", 0.1667, 0.1667, 0.1188], ["N", 0.3333, 0.5, 0.1188], ["N", 0.5, 0.8333, 0.1188], ["N", 0.5, 0.3333, 0.1188], ["N", 0.6667, 0.6667, 0.1188], ["N", 0.8333, 1.0, 0.1188], ["N", 0.6667, 0.1667, 0.1188], ["N", 0.8333, 0.5, 0.1188], ["N", 0.0, 0.8333, 0.1188], ["N", 1.0, 0.3333, 0.1188], ["Ga", 0.1667, 0.6667, 0.1587], ["Ga", 0.3333, 1.0, 0.1587], ["Ga", 0.1667, 0.1667, 0.1587], ["Ga", 0.3333, 0.5, 0.1587], ["Ga", 0.5, 0.8333, 0.1587], ["Ga", 0.5, 0.3333, 0.1587], ["Ga", 0.6667, 0.6667, 0.1587], ["Ga", 0.8333, 1.0, 0.1587], ["Ga", 0.6667, 0.1667, 0.1587], ["Ga", 0.8333, 0.5, 0.1587], ["Ga", 0.0, 0.8333, 0.1587], ["Ga", 1.0, 0.3333, 0.1587], ["N", 0.0, 0.5, 0.1717], ["N", 0.1667, 0.8333, 0.1717], ["N", 0.0, 0.0, 0.1717], ["N", 0.1667, 0.3333, 0.1717], ["N", 0.3333, 0.6667, 0.1717], ["N", 0.3333, 0.1667, 0.1717], ["N", 0.5, 0.5, 0.1717], ["N", 0.6667, 0.8333, 0.1717], ["N", 0.5, 0.0, 0.1717], ["N", 0.6667, 0.3333, 0.1717], ["N", 0.8333, 0.6667, 0.1717], ["N", 0.8333, 0.1667, 0.1717], ["Ga", 0.0, 0.5, 0.2116], ["Ga", 0.1667, 0.8333, 0.2116], ["Ga", 0.0, 0.0, 0.2116], ["Ga", 0.1667, 0.3333, 0.2116], ["Ga", 0.3333, 0.6667, 0.2116], ["Ga", 0.3333, 0.1667, 0.2116], ["Ga", 0.5, 0.5, 0.2116], ["Ga", 0.6667, 0.8333, 0.2116], ["Ga", 0.5, 0.0, 0.2116], ["Ga", 0.6667, 0.3333, 0.2116], ["Ga", 0.8333, 0.6667, 0.2116], ["Ga", 0.8333, 0.1667, 0.2116], ["N", 0.1667, 0.6667, 0.2246], ["N", 0.3333, 1.0, 0.2246], ["N", 0.1667, 0.1667, 0.2246], ["N", 0.3333, 0.5, 0.2246], ["N", 0.5, 0.8333, 0.2246], ["N", 0.5, 0.3333, 0.2246], ["N", 0.6667, 0.6667, 0.2246], ["N", 0.8333, 1.0, 0.2246], ["N", 0.6667, 0.1667, 0.2246], ["N", 0.8333, 0.5, 0.2246], ["N", 0.0, 0.8333, 0.2246], ["N", 1.0, 0.3333, 0.2246], ["H", 0.3333, 1.0, 0.2454], ["H", 0.1667, 0.1667, 0.2454], ["H", 0.3333, 0.5, 0.2454], ["H", 0.5, 0.8333, 0.2454], ["H", 0.6667, 0.6667, 0.2454], ["H", 0.6667, 0.1667, 0.2454], ["H", 0.8333, 0.5, 0.2454], ["H", 0.0, 0.8333, 0.2454], ["H", 1.0, 0.3333, 0.2454], ["Zn", 0.6671, 0.1685, 0.6348], ["O", 0.5896, 0.6629, 0.7533], ["O", 0.4304, 0.6796, 0.8408], ["Zn", 0.2889, 0.3384, 0.7299], ["Zn", 0.4485, 0.95, 0.6749], ["Zn", 0.1078, 0.4475, 0.8476], ["Zn", 0.2516, 0.9402, 0.8959], ["O", 0.1517, 0.0748, 0.6621], ["O", 0.0296, 0.7051, 0.656], ["O", 0.8383, 0.8471, 0.6511], ["Zn", 0.0184, 0.8347, 0.9485], ["Zn", 0.4681, 0.2847, 0.8844], ["Zn", 0.4758, 0.5041, 0.7775], ["O", 0.2635, 0.4026, 0.8536], ["O", 0.0336, 0.5792, 0.7086], ["O", 0.2773, 0.7682, 0.7507], ["Zn", 0.7057, 0.9761, 0.6896], ["O", 0.0952, 0.1747, 0.8019], ["Zn", 0.3395, 0.5242, 0.9465], ["O", 0.4977, 0.5023, 0.9614], ["Zn", 0.7743, 0.7057, 0.7329], ["O", 0.425, 0.0988, 0.8797], ["O", 0.2011, 0.7146, 0.8076], ["Zn", 0.8124, 0.9842, 0.6282], ["O", 0.3614, 0.2107, 0.8223], ["O", 0.6827, 0.8364, 0.9617], ["O", 0.096, 0.132, 0.8691], ["O", 0.6603, 0.3226, 0.609], ["O", 0.8772, 0.9135, 0.7653], ["O", 0.6153, 0.9277, 0.8704], ["O", 0.3445, 0.6799, 0.9633], ["O", 0.3499, 0.7869, 0.653], ["O", 0.4913, 0.8159, 0.7899], ["Zr", 0.3377, 0.8873, 0.7844], ["O", 0.4478, 0.9746, 0.8229], ["O", 0.0004, 0.0001, 0.6092], ["Zn", 0.5126, 0.3471, 0.6261], ["O", 0.5737, 0.4374, 0.8611], ["Zn", 0.3462, 0.0496, 0.842], ["O", 0.1563, 0.3253, 0.6103], ["O", 0.1972, 0.9595, 0.7817], ["O", 0.0768, 0.8995, 0.9115], ["Zn", 0.541, 0.0205, 0.8938], ["Zn", 0.7746, 0.6901, 0.8242], ["O", 0.1811, 0.8473, 0.6098], ["O", 0.6707, 0.3, 0.8019], ["Zr", 0.9883, 0.9299, 0.8795], ["Zn", 0.3205, 0.6302, 0.8059], ["O", 0.3217, 0.1654, 0.9626], ["Zn", 0.3337, 0.4932, 0.6232], ["O", 0.655, 0.9966, 0.6533], ["O", 0.8839, 0.0495, 0.7028], ["O", 0.9993, 0.3322, 0.8798], ["Zn", 0.0012, 0.5636, 0.7958], ["Zn", 0.5164, 0.4598, 0.6809], ["Zr", 0.5592, 0.8766, 0.8312], ["Zn", 0.9973, 0.8211, 0.7767], ["O", 0.6543, 0.3341, 0.9595], ["Zn", 0.1629, 0.1711, 0.9492], ["O", 0.1555, 0.9149, 0.8574], ["Zn", 0.8686, 0.154, 0.898], ["Zn", 0.0958, 0.7802, 0.6961], ["O", 0.8344, 0.3475, 0.6517], ["Zn", 0.8922, 0.5114, 0.7383], ["O", 0.977, 0.4741, 0.961], ["Zn", 0.3437, 0.8414, 0.9485], ["Zn", 0.0962, 0.7384, 0.8396], ["O", 0.6524, 0.8178, 0.6085], ["O", 0.8299, 0.5154, 0.9052], ["O", 0.8486, 0.1634, 0.7757], ["Zn", 0.5054, 0.6896, 0.7194], ["Zn", 0.4655, 0.5246, 0.8459], ["Zn", 0.3518, 0.022, 0.6244], ["Zn", 0.8396, 0.9954, 0.9455], ["Zn", 0.6636, 0.8112, 0.7783], ["Zr", 0.1683, 0.6746, 0.6341], ["O", 0.3377, 0.1838, 0.6095], ["Zr", 0.6913, 0.2085, 0.7713], ["O", 0.2701, 0.5192, 0.9092], ["Zn", 0.8166, 0.4899, 0.6288], ["O", 0.6318, 0.6323, 0.7016], ["O", 0.8293, 0.7559, 0.8618], ["Zn", 0.946, 0.4655, 0.8888], ["Zn", 0.0106, 0.3292, 0.9499], ["Zn", 0.8318, 0.4991, 0.9444], ["O", 0.9342, 0.8024, 0.7029], ["O", 0.123, 0.491, 0.6562], ["Zn", 0.1798, 0.5852, 0.735], ["Zn", 0.7249, 0.5821, 0.8856], ["O", 0.0085, 0.5153, 0.6081], ["O", 0.5044, 0.5032, 0.6071], ["Zn", 0.9536, 0.4663, 0.6782], ["O", 0.8385, 0.1619, 0.6106], ["O", 0.2851, 0.4754, 0.7842], ["Zn", 0.4051, 0.9223, 0.7278], ["O", 0.3248, 0.6539, 0.6079], ["Zn", 0.664, 0.6697, 0.9458], ["O", 0.4104, 0.2943, 0.7053], ["Zn", 0.9413, 0.0658, 0.7391], ["Zn", 0.2689, 0.1592, 0.7849], ["Zn", 0.2653, 0.6704, 0.8926], ["Zr", 0.0759, 0.3353, 0.78], ["O", 0.6686, 0.5173, 0.6521], ["O", 0.5256, 0.8715, 0.7073], ["O", 0.1715, 0.8247, 0.9629], ["O", 0.1858, 0.3511, 0.965], ["Zn", 0.7903, 0.6873, 0.676], ["O", 0.3542, 0.3042, 0.9114], ["Zn", 0.1623, 0.1635, 0.6277], ["Zn", 0.5657, 0.3611, 0.822], ["O", 0.3582, 0.8532, 0.9074], ["Zn", 0.6772, 0.6654, 0.6249], ["O", 0.8818, 0.6568, 0.7558], ["O", 0.021, 0.473, 0.7612], ["O", 0.4013, 0.3145, 0.7613], ["O", 0.7082, 0.1623, 0.9095], ["Zn", 0.9015, 0.0351, 0.7978], ["O", 0.4643, 0.1202, 0.6564], ["O", 0.9445, 0.693, 0.8119], ["O", 0.0247, 0.4135, 0.8134], ["O", 0.0476, 0.2156, 0.9227], ["O", 0.5035, 0.0087, 0.9626], ["O", 0.849, 0.9655, 0.9038], ["O", 0.1135, 0.6124, 0.8666], ["O", 0.8353, 0.1592, 0.9625], ["O", 0.5851, 0.5489, 0.812], ["Zn", 0.6623, 0.8162, 0.8919], ["O", 0.2891, 0.9399, 0.6997], ["O", 0.3637, 0.4386, 0.6584], ["O", 0.5047, 0.0029, 0.6077], ["O", 0.6253, 0.6497, 0.9074], ["Zn", 0.979, 0.975, 0.6817], ["O", 0.002, 0.9962, 0.9629], ["O", 0.7415, 0.8854, 0.8161], ["Zn", 0.6656, 0.162, 0.9472], ["Zn", 0.9871, 0.3408, 0.6271], ["O", 0.7114, 0.3328, 0.7392], ["O", 0.3052, 0.5259, 0.7175], ["Zn", 0.2569, 0.4908, 0.6801], ["Zn", 0.505, 0.8433, 0.6265], ["O", 0.4989, 0.055, 0.7598], ["Zn", 0.5281, 0.3032, 0.7353], ["Zn", 0.9918, 0.8337, 0.6291], ["Zr", 0.1957, 0.325, 0.8942], ["O", 0.8366, 0.6687, 0.9604], ["Zn", 0.3207, 0.1203, 0.6822], ["Zn", 0.1978, 0.2191, 0.8359], ["O", 0.106, 0.2446, 0.7452], ["Zn", 0.475, 0.3254, 0.9467], ["O", 0.8416, 0.6628, 0.6082]]}, "structure_after_r2scan": {"lattice_angstrom": [[9.567, 5.524, 0.0], [-9.567, 5.524, 0.0], [0.0, 0.0, 49.104]], "sites_fractional": [["Ga", 0.0006, 0.502, 0.5707], ["Ga", 0.1694, 0.8363, 0.5715], ["Ga", 0.9991, 0.9983, 0.5718], ["Ga", 0.1633, 0.3303, 0.572], ["Ga", 0.3318, 0.6643, 0.5704], ["Ga", 0.3337, 0.1701, 0.5712], ["Ga", 0.5011, 0.4994, 0.5698], ["Ga", 0.6639, 0.8299, 0.5709], ["Ga", 0.5021, 0.0007, 0.5707], ["Ga", 0.6662, 0.3298, 0.5713], ["Ga", 0.8356, 0.6651, 0.5709], ["Ga", 0.8332, 0.1645, 0.5727], ["N", 0.1673, 0.669, 0.5581], ["N", 0.3347, 0.0031, 0.5585], ["N", 0.1653, 0.1659, 0.5585], ["N", 0.3311, 0.4964, 0.5583], ["N", 0.4986, 0.8315, 0.558], ["N", 0.5012, 0.3325, 0.5579], ["N", 0.6688, 0.6665, 0.5579], ["N", 0.832, 0.9981, 0.5588], ["N", 0.6695, 0.166, 0.5582], ["N", 0.8322, 0.4975, 0.5581], ["N", 0.0017, 0.8334, 0.5585], ["N", 0.9989, 0.3327, 0.5589], ["Ga", 0.1667, 0.6673, 0.5184], ["Ga", 0.3335, 0.0005, 0.5187], ["Ga", 0.1665, 0.1667, 0.5187], ["Ga", 0.3325, 0.4991, 0.5185], ["Ga", 0.4999, 0.8332, 0.5184], ["Ga", 0.5003, 0.3329, 0.5184], ["Ga", 0.6673, 0.667, 0.5183], ["Ga", 0.8333, 0.0001, 0.5189], ["Ga", 0.6676, 0.1668, 0.5187], ["Ga", 0.833, 0.4995, 0.5185], ["Ga", 0.0004, 0.8336, 0.5187], ["Ga", 0.9997, 0.3329, 0.5189], ["N", 0.0, 0.5, 0.5055], ["N", 0.1667, 0.8333, 0.5055], ["N", 0.0, 0.0, 0.5055], ["N", 0.1667, 0.3333, 0.5055], ["N", 0.3333, 0.6667, 0.5055], ["N", 0.3333, 0.1667, 0.5055], ["N", 0.5, 0.5, 0.5055], ["N", 0.6667, 0.8333, 0.5055], ["N", 0.5, 0.0, 0.5055], ["N", 0.6667, 0.3333, 0.5055], ["N", 0.8333, 0.6667, 0.5055], ["N", 0.8333, 0.1667, 0.5055], ["Ga", 0.0, 0.5, 0.4656], ["Ga", 0.1667, 0.8333, 0.4656], ["Ga", 0.0, 0.0, 0.4656], ["Ga", 0.1667, 0.3333, 0.4656], ["Ga", 0.3333, 0.6667, 0.4656], ["Ga", 0.3333, 0.1667, 0.4656], ["Ga", 0.5, 0.5, 0.4656], ["Ga", 0.6667, 0.8333, 0.4656], ["Ga", 0.5, 0.0, 0.4656], ["Ga", 0.6667, 0.3333, 0.4656], ["Ga", 0.8333, 0.6667, 0.4656], ["Ga", 0.8333, 0.1667, 0.4656], ["N", 0.1667, 0.6667, 0.4526], ["N", 0.3333, 1.0, 0.4526], ["N", 0.1667, 0.1667, 0.4526], ["N", 0.3333, 0.5, 0.4526], ["N", 0.5, 0.8333, 0.4526], ["N", 0.5, 0.3333, 0.4526], ["N", 0.6667, 0.6667, 0.4526], ["N", 0.8333, 1.0, 0.4526], ["N", 0.6667, 0.1667, 0.4526], ["N", 0.8333, 0.5, 0.4526], ["N", 0.0, 0.8333, 0.4526], ["N", 1.0, 0.3333, 0.4526], ["Ga", 0.1667, 0.6667, 0.4127], ["Ga", 0.3333, 1.0, 0.4127], ["Ga", 0.1667, 0.1667, 0.4127], ["Ga", 0.3333, 0.5, 0.4127], ["Ga", 0.5, 0.8333, 0.4127], ["Ga", 0.5, 0.3333, 0.4127], ["Ga", 0.6667, 0.6667, 0.4127], ["Ga", 0.8333, 1.0, 0.4127], ["Ga", 0.6667, 0.1667, 0.4127], ["Ga", 0.8333, 0.5, 0.4127], ["Ga", 0.0, 0.8333, 0.4127], ["Ga", 1.0, 0.3333, 0.4127], ["N", 0.0, 0.5, 0.3997], ["N", 0.1667, 0.8333, 0.3997], ["N", 0.0, 0.0, 0.3997], ["N", 0.1667, 0.3333, 0.3997], ["N", 0.3333, 0.6667, 0.3997], ["N", 0.3333, 0.1667, 0.3997], ["N", 0.5, 0.5, 0.3997], ["N", 0.6667, 0.8333, 0.3997], ["N", 0.5, 0.0, 0.3997], ["N", 0.6667, 0.3333, 0.3997], ["N", 0.8333, 0.6667, 0.3997], ["N", 0.8333, 0.1667, 0.3997], ["Ga", 0.0, 0.5, 0.3598], ["Ga", 0.1667, 0.8333, 0.3598], ["Ga", 0.0, 0.0, 0.3598], ["Ga", 0.1667, 0.3333, 0.3598], ["Ga", 0.3333, 0.6667, 0.3598], ["Ga", 0.3333, 0.1667, 0.3598], ["Ga", 0.5, 0.5, 0.3598], ["Ga", 0.6667, 0.8333, 0.3598], ["Ga", 0.5, 0.0, 0.3598], ["Ga", 0.6667, 0.3333, 0.3598], ["Ga", 0.8333, 0.6667, 0.3598], ["Ga", 0.8333, 0.1667, 0.3598], ["N", 0.1667, 0.6667, 0.3468], ["N", 0.3333, 1.0, 0.3468], ["N", 0.1667, 0.1667, 0.3468], ["N", 0.3333, 0.5, 0.3468], ["N", 0.5, 0.8333, 0.3468], ["N", 0.5, 0.3333, 0.3468], ["N", 0.6667, 0.6667, 0.3468], ["N", 0.8333, 1.0, 0.3468], ["N", 0.6667, 0.1667, 0.3468], ["N", 0.8333, 0.5, 0.3468], ["N", 0.0, 0.8333, 0.3468], ["N", 1.0, 0.3333, 0.3468], ["H", 0.3333, 1.0, 0.326], ["H", 0.1667, 0.1667, 0.326], ["H", 0.3333, 0.5, 0.326], ["H", 0.5, 0.8333, 0.326], ["H", 0.6667, 0.6667, 0.326], ["H", 0.6667, 0.1667, 0.326], ["H", 0.8333, 0.5, 0.326], ["H", 0.0, 0.8333, 0.326], ["H", 1.0, 0.3333, 0.326], ["Ga", 0.9998, 0.5005, 0.9987], ["Ga", 0.1692, 0.8324, 0.9999], ["Ga", 0.9992, 0.9997, 0.0013], ["Ga", 0.1715, 0.3381, 0.0025], ["Ga", 0.3348, 0.6698, 0.0003], ["Ga", 0.3307, 0.1631, 0.0001], ["Ga", 0.499, 0.5011, 0.0002], ["Ga", 0.6657, 0.835, 0.9992], ["Ga", 0.4998, 0.0009, 0.9995], ["Ga", 0.6641, 0.3343, 0.999], ["Ga", 0.8333, 0.6682, 0.9996], ["Ga", 0.8335, 0.166, 0.0009], ["N", 0.1649, 0.664, 0.0131], ["N", 0.3336, 0.9998, 0.0134], ["N", 0.166, 0.1669, 0.0137], ["N", 0.3373, 0.5049, 0.014], ["N", 0.5019, 0.8363, 0.0133], ["N", 0.4986, 0.3334, 0.0126], ["N", 0.6669, 0.6675, 0.0126], ["N", 0.8327, 0.9997, 0.0135], ["N", 0.6674, 0.1699, 0.0125], ["N", 0.832, 0.5004, 0.012], ["N", 0.0005, 0.8326, 0.0129], ["N", 0.0003, 0.3345, 0.0131], ["Ga", 0.1663, 0.666, 0.0526], ["Ga", 0.3335, 0.9998, 0.0528], ["Ga", 0.1668, 0.1665, 0.0531], ["Ga", 0.3345, 0.5014, 0.0533], ["Ga", 0.5005, 0.834, 0.0526], ["Ga", 0.4999, 0.3334, 0.0525], ["Ga", 0.6668, 0.667, 0.0525], ["Ga", 0.8329, 0.9997, 0.053], ["Ga", 0.6663, 0.167, 0.0525], ["Ga", 0.8332, 0.5, 0.0522], ["Ga", 0.0002, 0.8329, 0.0527], ["Ga", 0.9998, 0.3339, 0.0528], ["N", 0.0, 0.5, 0.0659], ["N", 0.1667, 0.8333, 0.0659], ["N", 0.0, 0.0, 0.0659], ["N", 0.1667, 0.3333, 0.0659], ["N", 0.3333, 0.6667, 0.0659], ["N", 0.3333, 0.1667, 0.0659], ["N", 0.5, 0.5, 0.0659], ["N", 0.6667, 0.8333, 0.0659], ["N", 0.5, 0.0, 0.0659], ["N", 0.6667, 0.3333, 0.0659], ["N", 0.8333, 0.6667, 0.0659], ["N", 0.8333, 0.1667, 0.0659], ["Ga", 0.0, 0.5, 0.1058], ["Ga", 0.1667, 0.8333, 0.1058], ["Ga", 0.0, 0.0, 0.1058], ["Ga", 0.1667, 0.3333, 0.1058], ["Ga", 0.3333, 0.6667, 0.1058], ["Ga", 0.3333, 0.1667, 0.1058], ["Ga", 0.5, 0.5, 0.1058], ["Ga", 0.6667, 0.8333, 0.1058], ["Ga", 0.5, 0.0, 0.1058], ["Ga", 0.6667, 0.3333, 0.1058], ["Ga", 0.8333, 0.6667, 0.1058], ["Ga", 0.8333, 0.1667, 0.1058], ["N", 0.1667, 0.6667, 0.1188], ["N", 0.3333, 1.0, 0.1188], ["N", 0.1667, 0.1667, 0.1188], ["N", 0.3333, 0.5, 0.1188], ["N", 0.5, 0.8333, 0.1188], ["N", 0.5, 0.3333, 0.1188], ["N", 0.6667, 0.6667, 0.1188], ["N", 0.8333, 1.0, 0.1188], ["N", 0.6667, 0.1667, 0.1188], ["N", 0.8333, 0.5, 0.1188], ["N", 0.0, 0.8333, 0.1188], ["N", 1.0, 0.3333, 0.1188], ["Ga", 0.1667, 0.6667, 0.1587], ["Ga", 0.3333, 1.0, 0.1587], ["Ga", 0.1667, 0.1667, 0.1587], ["Ga", 0.3333, 0.5, 0.1587], ["Ga", 0.5, 0.8333, 0.1587], ["Ga", 0.5, 0.3333, 0.1587], ["Ga", 0.6667, 0.6667, 0.1587], ["Ga", 0.8333, 1.0, 0.1587], ["Ga", 0.6667, 0.1667, 0.1587], ["Ga", 0.8333, 0.5, 0.1587], ["Ga", 0.0, 0.8333, 0.1587], ["Ga", 1.0, 0.3333, 0.1587], ["N", 0.0, 0.5, 0.1717], ["N", 0.1667, 0.8333, 0.1717], ["N", 0.0, 0.0, 0.1717], ["N", 0.1667, 0.3333, 0.1717], ["N", 0.3333, 0.6667, 0.1717], ["N", 0.3333, 0.1667, 0.1717], ["N", 0.5, 0.5, 0.1717], ["N", 0.6667, 0.8333, 0.1717], ["N", 0.5, 0.0, 0.1717], ["N", 0.6667, 0.3333, 0.1717], ["N", 0.8333, 0.6667, 0.1717], ["N", 0.8333, 0.1667, 0.1717], ["Ga", 0.0, 0.5, 0.2116], ["Ga", 0.1667, 0.8333, 0.2116], ["Ga", 0.0, 0.0, 0.2116], ["Ga", 0.1667, 0.3333, 0.2116], ["Ga", 0.3333, 0.6667, 0.2116], ["Ga", 0.3333, 0.1667, 0.2116], ["Ga", 0.5, 0.5, 0.2116], ["Ga", 0.6667, 0.8333, 0.2116], ["Ga", 0.5, 0.0, 0.2116], ["Ga", 0.6667, 0.3333, 0.2116], ["Ga", 0.8333, 0.6667, 0.2116], ["Ga", 0.8333, 0.1667, 0.2116], ["N", 0.1667, 0.6667, 0.2246], ["N", 0.3333, 1.0, 0.2246], ["N", 0.1667, 0.1667, 0.2246], ["N", 0.3333, 0.5, 0.2246], ["N", 0.5, 0.8333, 0.2246], ["N", 0.5, 0.3333, 0.2246], ["N", 0.6667, 0.6667, 0.2246], ["N", 0.8333, 1.0, 0.2246], ["N", 0.6667, 0.1667, 0.2246], ["N", 0.8333, 0.5, 0.2246], ["N", 0.0, 0.8333, 0.2246], ["N", 1.0, 0.3333, 0.2246], ["H", 0.3333, 1.0, 0.2454], ["H", 0.1667, 0.1667, 0.2454], ["H", 0.3333, 0.5, 0.2454], ["H", 0.5, 0.8333, 0.2454], ["H", 0.6667, 0.6667, 0.2454], ["H", 0.6667, 0.1667, 0.2454], ["H", 0.8333, 0.5, 0.2454], ["H", 0.0, 0.8333, 0.2454], ["H", 1.0, 0.3333, 0.2454], ["Zn", 0.6677, 0.1669, 0.6344], ["O", 0.5819, 0.6598, 0.7538], ["O", 0.414, 0.683, 0.8454], ["Zn", 0.2816, 0.3371, 0.7299], ["Zn", 0.4444, 0.9494, 0.675], ["Zn", 0.0902, 0.4364, 0.8475], ["Zn", 0.2457, 0.9302, 0.8953], ["O", 0.1483, 0.078, 0.6628], ["O", 0.0328, 0.7094, 0.6563], ["O", 0.8377, 0.8481, 0.6517], ["Zn", 0.0179, 0.8357, 0.9486], ["Zn", 0.4633, 0.2816, 0.8845], ["Zn", 0.4648, 0.503, 0.7782], ["O", 0.2534, 0.4011, 0.8534], ["O", 0.0273, 0.5785, 0.7088], ["O", 0.272, 0.7679, 0.7509], ["Zn", 0.7017, 0.9719, 0.6893], ["O", 0.0847, 0.1704, 0.8022], ["Zn", 0.3393, 0.5262, 0.9457], ["O", 0.4968, 0.5034, 0.9616], ["Zn", 0.7721, 0.7102, 0.7341], ["O", 0.4189, 0.0954, 0.8799], ["O", 0.1898, 0.7103, 0.8076], ["Zn", 0.8123, 0.9825, 0.6281], ["O", 0.3545, 0.2104, 0.8225], ["O", 0.6832, 0.8375, 0.9621], ["O", 0.0936, 0.1323, 0.8697], ["O", 0.6594, 0.3215, 0.6091], ["O", 0.8671, 0.9076, 0.7653], ["O", 0.6211, 0.9337, 0.8703], ["O", 0.3427, 0.679, 0.9633], ["O", 0.3485, 0.7836, 0.6536], ["O", 0.4769, 0.803, 0.7919], ["Zr", 0.3292, 0.8835, 0.785], ["O", 0.4409, 0.9733, 0.8232], ["O", 0.9991, 0.9977, 0.6094], ["Zn", 0.5104, 0.3431, 0.6264], ["O", 0.5659, 0.437, 0.8614], ["Zn", 0.3398, 0.0499, 0.8423], ["O", 0.1555, 0.3249, 0.6106], ["O", 0.1903, 0.9578, 0.7825], ["O", 0.0737, 0.8967, 0.9114], ["Zn", 0.5372, 0.0188, 0.8939], ["Zn", 0.7655, 0.6945, 0.8249], ["O", 0.1808, 0.8463, 0.6099], ["O", 0.6639, 0.3032, 0.8021], ["Zr", 0.986, 0.9301, 0.8798], ["Zn", 0.3092, 0.6261, 0.8088], ["O", 0.3207, 0.168, 0.9629], ["Zn", 0.3336, 0.4932, 0.6234], ["O", 0.6507, 0.995, 0.6535], ["O", 0.878, 0.0458, 0.7036], ["O", 0.9945, 0.3329, 0.8809], ["Zn", 0.9872, 0.56, 0.7959], ["Zn", 0.5136, 0.4597, 0.681], ["Zr", 0.5514, 0.8766, 0.8324], ["Zn", 0.9914, 0.8186, 0.7774], ["O", 0.6519, 0.3341, 0.9598], ["Zn", 0.1618, 0.1724, 0.9492], ["O", 0.1492, 0.9124, 0.8573], ["Zn", 0.8635, 0.153, 0.898], ["Zn", 0.093, 0.7808, 0.6961], ["O", 0.833, 0.3468, 0.6517], ["Zn", 0.8855, 0.5097, 0.7383], ["O", 0.975, 0.4744, 0.9611], ["Zn", 0.3414, 0.838, 0.9473], ["Zn", 0.0881, 0.7352, 0.8397], ["O", 0.6514, 0.8159, 0.6089], ["O", 0.8273, 0.5174, 0.9055], ["O", 0.8395, 0.1589, 0.7758], ["Zn", 0.5003, 0.6883, 0.7198], ["Zn", 0.455, 0.5247, 0.8468], ["Zn", 0.3505, 0.0213, 0.6242], ["Zn", 0.8387, 0.9964, 0.9455], ["Zn", 0.6514, 0.8061, 0.7791], ["Zr", 0.168, 0.6739, 0.6341], ["O", 0.3355, 0.1821, 0.6096], ["Zr", 0.6847, 0.209, 0.7718], ["O", 0.2743, 0.5222, 0.908], ["Zn", 0.8146, 0.4884, 0.6287], ["O", 0.6275, 0.6319, 0.7023], ["O", 0.817, 0.7592, 0.8628], ["Zn", 0.9492, 0.474, 0.8893], ["Zn", 0.0095, 0.3302, 0.9499], ["Zn", 0.8291, 0.4995, 0.9447], ["O", 0.9307, 0.8013, 0.7038], ["O", 0.1198, 0.4911, 0.6565], ["Zn", 0.1727, 0.5845, 0.7354], ["Zn", 0.718, 0.5791, 0.8861], ["O", 0.0077, 0.5153, 0.6083], ["O", 0.5029, 0.5002, 0.6074], ["Zn", 0.9515, 0.4689, 0.6779], ["O", 0.8378, 0.1605, 0.6109], ["O", 0.2745, 0.471, 0.787], ["Zn", 0.4027, 0.9225, 0.7283], ["O", 0.3239, 0.6539, 0.6081], ["Zn", 0.6627, 0.671, 0.9458], ["O", 0.405, 0.2947, 0.7055], ["Zn", 0.9313, 0.067, 0.7404], ["Zn", 0.261, 0.1578, 0.7852], ["Zn", 0.2847, 0.6716, 0.8866], ["Zr", 0.0676, 0.3332, 0.7806], ["O", 0.6677, 0.5173, 0.6527], ["O", 0.5227, 0.8711, 0.7078], ["O", 0.1716, 0.8256, 0.9629], ["O", 0.1858, 0.3535, 0.965], ["Zn", 0.7845, 0.6893, 0.6769], ["O", 0.3511, 0.3027, 0.9116], ["Zn", 0.1602, 0.1622, 0.6279], ["Zn", 0.5588, 0.3644, 0.8222], ["O", 0.3569, 0.8472, 0.9059], ["Zn", 0.6743, 0.6619, 0.625], ["O", 0.8751, 0.6528, 0.7569], ["O", 0.014, 0.4705, 0.7613], ["O", 0.3928, 0.3142, 0.7618], ["O", 0.7034, 0.1605, 0.9098], ["Zn", 0.8918, 0.0297, 0.7979], ["O", 0.4604, 0.1203, 0.6564], ["O", 0.9328, 0.6901, 0.813], ["O", 0.006, 0.4063, 0.8135], ["O", 0.0463, 0.2173, 0.9228], ["O", 0.5001, 0.0064, 0.9623], ["O", 0.8492, 0.967, 0.9045], ["O", 0.1103, 0.6104, 0.8659], ["O", 0.8341, 0.16, 0.9627], ["O", 0.5727, 0.5519, 0.8131], ["Zn", 0.6682, 0.8164, 0.8905], ["O", 0.2869, 0.9406, 0.7], ["O", 0.3618, 0.442, 0.6589], ["O", 0.5041, 0.0022, 0.608], ["O", 0.6202, 0.6494, 0.9077], ["Zn", 0.9764, 0.9748, 0.6825], ["O", 0.0019, 0.9976, 0.9631], ["O", 0.7317, 0.8802, 0.8164], ["Zn", 0.6634, 0.1622, 0.9475], ["Zn", 0.987, 0.3406, 0.6273], ["O", 0.7029, 0.3324, 0.7398], ["O", 0.2992, 0.5257, 0.7181], ["Zn", 0.2556, 0.4954, 0.6805], ["Zn", 0.5038, 0.842, 0.6268], ["O", 0.4937, 0.0513, 0.7609], ["Zn", 0.5223, 0.3077, 0.7358], ["Zn", 0.9901, 0.8323, 0.6297], ["Zr", 0.1933, 0.3258, 0.8945], ["O", 0.8358, 0.6698, 0.9607], ["Zn", 0.3182, 0.1209, 0.6822], ["Zn", 0.1905, 0.2178, 0.836], ["O", 0.0991, 0.2457, 0.7456], ["Zn", 0.4733, 0.3266, 0.9465], ["O", 0.8404, 0.6618, 0.6086]]}, "definitions": "The barrier for holes is the channel's valence edge less the insulator's, and that for electrons is the insulator's conduction edge less the channel's. By our own rule, the glass's valence edge passes over one filled level for every 20 anions, which in oxides usually puts it 0.2 to 0.7 eV under the highest, and with nitrogen can put it further. Its conduction edge passes over up to as many empty levels that are spread over fewer than ten atoms.", "run_times": ["r²SCAN and HSE06 on the channel's crystal (4 atoms): 11 s on 16 vCPUs (Intel Xeon).", "melt, quench and vibrations of the glass with PET-MAD, 6 runs (134 atoms): 2,871 to 3,085 s each on 4 vCPUs (AMD EPYC).", "r²SCAN relaxation of the glass in the DFT code, 6 runs (134 atoms): 192 to 820 s each on 16 vCPUs (AMD EPYC, Intel Xeon).", "levels of the glass in the DFT code, once with HSE06 and twice with dielectric-dependent PBE0, 6 runs (134 atoms): 472 to 1,155 s each on 16 vCPUs (AMD EPYC, Intel Xeon).", "melt and quench of the insulator on the channel with PET-MAD, 10 runs (318 atoms): 826 to 4,331 s each on 16 vCPUs (AMD EPYC, Intel Xeon).", "r²SCAN relaxation of the stack in the DFT code, 10 runs (408 atoms): 367 to 699 s each on 16 vCPUs (AMD EPYC, Intel Xeon)."]}